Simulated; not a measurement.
{"formula": "K4OBrCl", "space_group": "Cmcm", "property": "Bader charges", "method": {"name": "r²SCAN+rVV10, with Bader's analysis of the density", "program": "our DFT code", "known_error": "In our tests on over 100 crystals, our DFT code's and VASP's mean charges of an element differed by 0.01 e in the median, and by about 0.3 e at most, in perchlorates, where our DFT code's match a calculation with all the electrons."}, "notes": ["A Bader charge is not an oxidation state: in a salt it's usually smaller, and in an alloy it also counts how the atoms share the space.", "Our own script averages the atoms' charges, and gives any maximum of the density on a bond between two like atoms of a non-metal or metalloid to those atoms.", "The remaining notes are on the crystal's structure and ground state.", "The gap in r²SCAN+rVV10 is typically 20 to 30% too narrow, by our tests."], "values": {"mean_charges_e": {"K": 0.81, "O": -1.51, "Br": -0.85, "Cl": -0.88}, "mean_basin_volumes_Å3": {"K": 22.1, "O": 19.3, "Br": 48.5, "Cl": 43.3}}, "structure": {"cell": {"a": 7.157, "b": 16.079, "c": 7.164}, "sites": [["K", "4c", 0, 0.0893, 0.25], ["K", "4c", 0, 0.4044, 0.25], ["K", "8d", 0.25, 0.25, 0], ["O", "4c", 0, 0.2474, 0.25], ["Br", "4c", 0, 0.605, 0.25], ["Cl", "4c", 0, 0.8909, 0.25]], "relaxed_in": "r²SCAN+rVV10", "starting_structure": "a calculated one from the Alexandria database"}, "ground_state": {"method": "r²SCAN+rVV10", "program": "our DFT code", "energy_above_hull_meV_per_atom": 20, "magnetic_order": "none"}, "notes_on_the_results": {"notes": ["The basins leave out 3% of the cell, where the density is under 0.001 electrons per bohr³."]}, "run_times": {"this_property": ["Our DFT code, r²SCAN+rVV10 single point with Bader charges (14 atoms, 120 k-points): 12 s on 16 vCPUs (Intel Xeon)."]}}